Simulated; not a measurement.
{"formula": "Sn(OH)Cl3·3H2O", "space_group": "P2_1/c", "property": "relaxed structure and formation energy", "method": {"name": "r²SCAN+rVV10", "program": "dft", "known_error": "On molecular and organic crystals with hydrogen in our tests, none with a Hubbard U, it put 14 formation energies 0.1 eV per atom below their measured enthalpies, and made volumes 5% too small, on average. Its competing phases and elements may have used any of our builds. Put on one zero, their energies agreed within 0.13 meV per atom in nine of ten, but about one magnetic run in fifty ended in another state."}, "notes": ["The values with spin–orbit coupling rest on a further run, with no atom moved. All the others leave it out.", "The hull is built from a list of measured and predicted phases of these elements, in the same method. Most of those were relaxed by a learned potential and then loosely by DFT, which in a few left the potential's cell as it was.", "The formation energy leaves out zero-point energy, which matters with so much hydrogen.", "The cohesive energy is relative to free atoms, and not to free molecules.", "A label such as O1 counts that element's sites, in the structure's order.", "Our list of phases has no other structure of this formula, so none was compared.", "In a crystal of molecules, the gap in r²SCAN+rVV10 was typically 35 to 45% narrower than by G₀W₀ in our tests."], "values": {"formation_energy_eV_per_atom": -1.185, "energy_above_hull_meV_per_atom": 4, "cohesive_energy_eV_per_atom": 3.53, "band_gap_eV": 3.96, "gap_is_direct": false, "least_direct_gap_eV": 3.98, "density_g_per_cm3": 2.66, "volume_Å3_per_atom": 12.34, "magnetic_order": "none", "formation_energy_with_spin_orbit_eV_per_atom": -1.183, "band_gap_with_spin_orbit_eV": 3.95, "least_direct_gap_with_spin_orbit_eV": 3.97, "dimensions_of_bonding": 0, "is_polar": false, "nearest_neighbours_Å": {"O–H": 0.97, "Sn–O": 2.07, "H–Cl": 2.24, "Sn–Cl": 2.36}, "neighbours": {"Sn": "3 O (1 at 2.07, 1 at 2.09 and 1 at 2.14 Å) and 3 Cl (1 at 2.36, 1 at 2.40 and 1 at 2.42 Å) [SnO₃Cl₃ octahedron, angles 73 to 101°]", "O1": "1 H at 0.99 Å and 2 Sn at 2.07 and 2.09 Å (Sn–O–Sn 107°)", "O2 and O4": "2 H at 0.97 to 0.98 Å (105° apart)", "O3": "2 H at 1.00 Å (109° apart) and 1 Sn at 2.14 Å", "H1, H4 and H6": "1 O at 0.99 to 1.00 Å, facing 1 O at 1.63 to 1.68 Å (O–H···O 172 to 177°)", "H2 and H5": "1 O at 0.97 Å, facing 1 Cl at 2.54 to 2.67 Å (O–H···Cl 134 to 143°)", "H3": "1 O at 0.98 Å, facing 1 O at 1.85 Å (O–H···O 153°)", "H7": "1 O at 0.98 Å, facing 1 Cl at 2.24 Å (O–H···Cl 179°)", "Cl1 and Cl3": "1 Sn at 2.36 to 2.42 Å", "Cl2": "1 H at 2.24 Å (bonded to another atom) and 1 Sn at 2.40 Å"}, "shortest_distances_of_other_pairs_Å": {"Sn–Sn": 3.36}, "lowest_mixture_of_other_formulas": [{"formula": "SnCl4·5H2O", "space_group": "C2/c", "share_of_atoms": 0.833, "formation_energy_eV_per_atom": -1.146, "structure_is_from": "the Materials Project"}, {"formula": "SnCl4·3H2O", "space_group": "P2_1/c", "share_of_atoms": 0.117, "formation_energy_eV_per_atom": -1.162, "structure_is_from": "the Materials Project"}, {"formula": "SnO2", "space_group": "P4_2/mnm", "share_of_atoms": 0.05, "formation_energy_eV_per_atom": -1.953, "structure_is_from": "the Materials Project"}], "energy_above_that_mixture_meV_per_atom": 4}, "measured": ["Measured at an unlisted temperature: a = 9.615 Å, b = 6.463 Å, c = 15.386 Å and β = 125.87° (Shihada et al., Zeitschrift für anorganische und allgemeine Chemie 630, 841, 2004; COD 1534838). The relaxed volume is 4.4% smaller. In the measured cell, the relaxed fractional coordinates put every atom but H within 0.14 Å of its measured place, and every H within 0.34 Å. A measured place of H is often rough, above all where it was found with X-rays, which hardly see H and put it too near the atom that it is bonded to.", "Measured: volume 13.15 Å³/atom (diffraction)."], "structure": {"cell": {"a": 9.455, "b": 6.357, "c": 15.33, "beta": 126.52}, "sites": [["Sn", "4e", 0.1792, 0.039, 0.0038], ["O", "4e", 0.0493, 0.6816, 0.5323], ["O", "4e", 0.1923, 0.5158, 0.1821], ["O", "4e", 0.3104, 0.1554, 0.1655], ["O", "4e", 0.353, 0.63, 0.8078], ["H", "4e", 0.1041, 0.6984, 0.0836], ["H", "4e", 0.1047, 0.0228, 0.6933], ["H", "4e", 0.2747, 0.6086, 0.2434], ["H", "4e", 0.2677, 0.2082, 0.6747], ["H", "4e", 0.2744, 0.5903, 0.826], ["H", "4e", 0.3293, 0.0535, 0.221], ["H", "4e", 0.4705, 0.6294, 0.8766], ["Cl", "4e", 0.0362, 0.5979, 0.3223], ["Cl", "4e", 0.2564, 0.1293, 0.4675], ["Cl", "4e", 0.442, 0.6523, 0.5779]], "relaxed_in": "r²SCAN+rVV10", "before_relaxation": {"source": "a measured one from the Crystallography Open Database", "space_group": "P2_1/c", "cell": {"a": 9.615, "b": 6.463, "c": 15.386, "beta": 125.87}, "sites": [["Sn", "4e", 0.1744, 0.0368, 0.0017], ["O", "4e", 0.0489, 0.6746, 0.5336], ["O", "4e", 0.1903, 0.5156, 0.1824], ["O", "4e", 0.2983, 0.1543, 0.1605], ["O", "4e", 0.355, 0.6258, 0.8093], ["H", "4e", 0.085, 0.738, 0.066], ["H", "4e", 0.118, 0.014, 0.691], ["H", "4e", 0.257, 0.593, 0.23], ["H", "4e", 0.26, 0.237, 0.663], ["H", "4e", 0.285, 0.588, 0.819], ["H", "4e", 0.316, 0.07, 0.204], ["H", "4e", 0.45, 0.627, 0.864], ["Cl", "4e", 0.0384, 0.5992, 0.3252], ["Cl", "4e", 0.2533, 0.1449, 0.4654], ["Cl", "4e", 0.4272, 0.6548, 0.5765]]}}, "notes_on_the_results": {"notes": ["DFT reaches this structure both by itself and after a learned potential has taken the relaxation's first steps. No distortion of lower symmetry was looked for, except any that an order of spins or orbitals brings, so the crystal may be unstable against one.", "Through its 3 O and 3 Cl, Sn shares an edge with 1 Sn.", "The strongest bonds, judged by their lengths, form separate Sn₂O₄H₆Cl₆ and H₂O groups, and the shortest contact between those is O–H at 1.63 Å. Between atoms other than H it is O–O at 2.63 Å.", "The formation energy is relative to grey Sn, O₂ molecules, H₂ molecules and Cl₂ molecules.", "The relaxed crystal is itself among the listed phases, one from the Materials Project, and the Materials Project or the COD lists a sample in its space group.", "No moments survive from a start with parallel spins.", "The band gap is indirect, from the zone-boundary point k = (0.5, 0, 0) to Γ. The least direct gap lies at Γ. Here k is in the reciprocal axes of the conventional cell."]}, "run_times": {"relaxation_and_ground_state": ["The learned potential PET-MAD, first guess at the structure, which DFT may not use (60 atoms): 24 s on 4 vCPUs (Intel Xeon).", "r²SCAN+rVV10 single point, 3 runs (60 atoms, 12 k-points): from 9 s to 28 s (spin-polarised) on 16 vCPUs (Intel Xeon), summing to 48 s.", "r²SCAN+rVV10 relaxation, 4 runs (60 atoms): from 21 s (12 k-points, 5 steps) to 39 s (48 k-points, 2 steps) on 16 vCPUs (Intel Xeon), summing to 1.9 min.", "r²SCAN+rVV10 single point with band energies, 2 runs (60 atoms, 12 k-points): 22 s (bands at 20 k-points) and 28 s (bands at 44 k-points) on 16 vCPUs (Intel Xeon).", "r²SCAN+rVV10+SOC single point with band energies (60 atoms, 12 k-points, bands at 13 k-points): 33 s on 16 vCPUs (AMD EPYC).", "Together these used 67 vCPU-minutes."]}}